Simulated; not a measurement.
{"formula": "CuCr(PO4)2", "space_group": "P2_1/m", "property": "lattice thermal conductivity", "of": {"temperature_K": 300}, "method": {"name": "the phonons' Boltzmann equation with three-phonon, four-phonon and isotope scattering but none by spins, and wave-like tunnelling between branches, on forces from r²SCAN+U", "program": "The DFT code, phono3py 4.13 and FourPhonon 1.3, with our own scripts for the force constants", "known_error": "In our test of r²SCAN near 300 K on 44 crystals that are bonded in three dimensions, it lay typically 13% above single crystals' measured values and 50% above polycrystals', and one in ten was off by a factor of 2. None of those was a metal or a magnet, or held hydrogen."}, "notes": ["The crystal is taken as perfectly ordered, and any mixing of its elements on one kind of site, as in a solid solution, would usually lower the conductivity, and greatly if their masses differ widely.", "The conductivity is a mean over directions, for the perfect lattice as it is at 0 K, whether or not that survives to this temperature.", "The force constants were fitted to the forces in 36 randomly displaced supercells, without the long-range forces of Born charges, for which the crystal's gap in r²SCAN+U is too narrow.", "The forces are those of the antiferromagnetic state that was calculated, at 0 K. Heat that the spins carry is left out, and so is their scattering of phonons. That scattering would lower the lattice's part, above all where the spins are disordered. In our test at 300 K, MnF₂, MnO and MnTe, and NiO and Fe₂O₃ with a U, came out at 0.7 to 1.4 times their measured conductivities, but Cr₂O₃ at 3.4 times.", "The strongest bonds set the cubic forces' share, which says little of a loosely held atom.", "The carriers' medians are weighted by the heat that each mode carries, and that of the free path needn't be the product of the other two. These medians follow whichever modes still carry the heat, so more scattering can raise them.", "Branches are counted from the lowest at each wavevector.", "The phonons' mesh has 315 wavevectors, and a listed mode's share of the heat is that of all its equivalent wavevectors together. The modes nearest Γ also stand for the longer waves that the mesh misses, so their shares, and those of the lowest frequencies, depend on the mesh.", "Tunnelling between branches is in the conductivity, and is left out of the shares of the heat and of the medians.", "An element's sites are numbered in the order in which the structure lists them.", "The heat capacity and the diffusivity too are the vibrations' alone.", "Wavevectors q are in the reciprocal axes of the conventional cell.", "The remaining notes are on the crystal's structure and ground state.", "r²SCAN binds monovalent Cu in oxides too weakly against divalent Cu and the metal, by about 0.1 eV for each Cu atom in our test against measurement. So it makes Cu₂O unstable against CuO and Cu, though the real one is stable.", "r²SCAN+U can choose the wrong magnetic order, or give one to a crystal that really has none."], "caution": "The crystal's structure or ground state is in some doubt; see the notes after the results.", "structure": {"cell": {"a": 4.685, "b": 5.635, "c": 9.642, "beta": 90.91}, "sites": [["Cu", "2e", 0.0656, 0.25, 0.2275], ["Cr", "2e", 0.4437, 0.25, 0.7292], ["P", "2e", 0.6113, 0.25, 0.4119], ["P", "2e", 0.881, 0.25, 0.9124], ["O", "2e", 0.197, 0.25, 0.8846], ["O", "2e", 0.2903, 0.25, 0.3916], ["O", "2e", 0.68, 0.25, 0.5664], ["O", "2e", 0.8244, 0.25, 0.0656], ["O", "4f", 0.2815, 0.5409, 0.1641], ["O", "4f", 0.2413, 0.5353, 0.6618]], "relaxed_in": "r²SCAN+U (U = 1 eV on Cr)", "starting_structure": "a calculated one from the Alexandria database"}, "values": {"conductivity_W_per_m_K": 8.1, "conductivity_by_axis_W_per_m_K": {"a": 7.9, "b": 8.3, "c": 8.2}, "principal_conductivities_W_per_m_K": [7.0, 8.3, 9.0], "isotopically_pure_conductivity_W_per_m_K": 8.2, "conductivity_in_100_nm_grains_W_per_m_K": 5.1, "conductivity_by_axis_within_one_100_nm_grain_W_per_m_K": {"a": 5.0, "b": 5.6, "c": 4.8}, "frequency_below_which_heat_is_carried_in_100_nm_grains_cm-1": {"50%": 95, "90%": 209}, "percent_of_heat_by_the_lowest_three_branches_in_100_nm_grains": 64, "lattice_thermal_diffusivity_mm2_per_s": 3.2, "isochoric_heat_capacity_MJ_per_m3_K": 2.56, "heat_carriers": {"median_free_path_nm": 44, "median_speed_km_per_s": 3.6, "median_lifetime_ps": 12, "percent_of_heat_capacity_that_carries_half_the_heat": 0.82}, "frequency_below_which_heat_is_carried_cm-1": {"50%": 70, "90%": 170}, "percent_of_heat_by_frequency_cm-1": {"0 to 50": 28, "50 to 75": 23, "75 to 100": 17, "100 to 125": 14, "125 to 150": 6, "150 to 175": 3, "175 to 200": 2, "200 to 225": 2, "225 to 250": 1, "over 250": 4}, "percent_of_heat_by_branch": {"1": 23, "2": 31, "3": 21, "4": 6, "5": 5, "6": 2, "7 to 72": 12}, "modes_that_carry_the_most_heat": [{"branch": 3, "at": "q = (0, 0, 1/5)", "equivalent_wavevectors": 2, "frequency_cm-1": 44, "speed_km_per_s": 5.7, "lifetime_ps": 54, "percent_of_heat": 3.6}, {"branch": 2, "at": "q = (0, 1/7, 0)", "equivalent_wavevectors": 2, "frequency_cm-1": 36, "speed_km_per_s": 4.2, "lifetime_ps": 59, "percent_of_heat": 2.8}, {"branch": 3, "at": "q = (1/9, 0, 0)", "equivalent_wavevectors": 2, "frequency_cm-1": 50, "speed_km_per_s": 6.1, "lifetime_ps": 30, "percent_of_heat": 2.8}, {"branch": 2, "at": "q = (1/9, 1/7, 0)", "equivalent_wavevectors": 4, "frequency_cm-1": 48, "speed_km_per_s": 4.0, "lifetime_ps": 39, "percent_of_heat": 2.7}, {"branch": 2, "at": "q = (0, 0, 1/5)", "equivalent_wavevectors": 2, "frequency_cm-1": 28, "speed_km_per_s": 4.1, "lifetime_ps": 76, "percent_of_heat": 2.6}, {"branch": 2, "at": "q = (0, 1/7, 1/5)", "equivalent_wavevectors": 4, "frequency_cm-1": 48, "speed_km_per_s": 4.2, "lifetime_ps": 28, "percent_of_heat": 2.1}, {"branch": 2, "at": "q = (1/9, 0, −1/5)", "equivalent_wavevectors": 2, "frequency_cm-1": 40, "speed_km_per_s": 3.8, "lifetime_ps": 67, "percent_of_heat": 2.0}, {"branch": 1, "at": "q = (0, 0, 1/5)", "equivalent_wavevectors": 2, "frequency_cm-1": 27, "speed_km_per_s": 3.6, "lifetime_ps": 69, "percent_of_heat": 1.9}], "heat_capacity_weighted_anharmonic_linewidth_percent_of_frequency": 1.3, "cubic_forces_at_classical_thermal_displacements_percent_of_harmonic": 14, "four_phonon_percent_of_heat_carrying_phonons_scattering": 7, "tunnelling_percent_of_conductivity": 3}, "ground_state": {"method": "r²SCAN+U", "program": "dft", "energy_above_hull_meV_per_atom": 53, "magnetic_order": "antiferromagnetic"}, "notes_on_the_results": {"notes": ["The direction of the lowest principal value lies 40° from a.", "The conductivity would be 7% higher without four-phonon scattering, and unchanged in the relaxation-time approximation.", "Our own correction for the longest sound waves, which phono3py's mesh samples poorly, gives 15% of the conductivity.", "The grains' walls are taken to scatter every phonon. The conductivity in grains includes 0.28 W/(m K) of tunnelling, which was calculated again with the walls' scattering added to the modes' widths. The values by axis within one grain include tunnelling.", "Tunnelling isn't calculated again for the mean values without four-phonon scattering and with one isotope of each element, but is held at 0.28 W/(m K).", "By the fitted force constants, the lowest optical mode at Γ is 86 cm⁻¹, moving the atoms mostly along a, with 41% of its kinetic energy on O (17% on O5 and 11% on O6), 25% on Cu, 18% on P (11% on P2) and 16% on Cr; and the lowest mode of the waves that double the cell, at q = (0, 0, 1/2), is 57 cm⁻¹, moving the atoms mostly along a, with 41% of its kinetic energy on O (15% on O5), 22% on Cu, 20% on P (14% on P2) and 17% on Cr. A mode can be low because its atoms are heavy, so these shares needn't show which atom is held most loosely.", "A separate calculation of its harmonic spectrum, by frozen waves, found no imaginary mode at its own wavevectors.", "The remaining notes are on the crystal's structure and ground state.", "The crystal's relaxation moved far from the starting structure.", "The crystal has moments on Cu, which has no U, and in our tests on such compounds so narrow a gap in r²SCAN+U was typically a seventh of HSE06's."]}, "run_times": {"this_property": ["Drawing of randomly displaced supercells: 5 s on 4 vCPUs (AMD EPYC).", "r²SCAN+U single point, 40 runs (spin-polarised): from 3.5 min (144 atoms, 24 k-points) to 17 min (240 atoms, 24 k-points) on 16 vCPUs, summing to 5.4 h.", "phono3py and FourPhonon, phonon Boltzmann transport with three-phonon scattering and randomly sampled four-phonon processes, after a fit of force constants to given forces (24 atoms, 315 three-phonon q-points): 8.3 min on 16 vCPUs (Intel Xeon).", "Together these used 89 vCPU-hours."]}}